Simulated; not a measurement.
{"formula": "Sr2MgAu4Al3", "space_group": "P-4m2", "property": "orbital make-up of the electronic states", "method": {"name": "r²SCAN, with Löwdin's projections of the states", "program": "our DFT code", "known_error": "In our tests on 61 crystals, our DFT code and VASP agreed within 0.05 eV on a centre and 1 point on a share nine times in ten, but another choice of orbitals often changes a share by 10 to 60% of itself, and typically moves a centre by 0.1 eV, or by 0.3 for an early metal's d and 0.7 for a metal's p."}, "notes": ["Our DFT code projects the states on free atoms' orbitals, made orthogonal by Löwdin's method, and our own script averages over energy, so counts and shares are approximate.", "A shell's centre is the mean energy of the middle 80% of its filled states, over all its element's atoms, and its marks are the means around their 10% and 90% points. Its count includes its share of the bonds, so a formally empty shell has one too.", "Energies are from the Fermi level, and states are counted down to −12 eV, or −17 for Al 3p. A shell may have gaps between its marks, so its centre is a mean and needn't be a level. Weight in a distant band can pull a mark far out, and the centre too.", "Densities of states are of both spins, and are converged to about 5%, except beside narrow peaks and in dips. Those at the Fermi level are averaged over about 0.1 eV, so beside a steep edge they take in its tail.", "The rest of the states lies in shells that aren't named, such as most elements' outer s, or in no orbital, as between the atoms. Most metals' empty p shells aren't projected on, so their neighbours' counts and shares take in part of that weight.", "The empty d shell of Sr is projected on for the shares, and not for the counts.", "The d shell of Sr is wide enough to take in part of the neighbours' states, so its weight at the Fermi level can be too high.", "These states are calculated without spin–orbit coupling, which would split Au 5d."], "structure": {"cell": {"a": 4.567, "c": 10.482}, "sites": [["Sr", "2g", 0, 0.5, 0.2577], ["Mg", "1a", 0, 0, 0], ["Au", "1c", 0.5, 0.5, 0.5], ["Au", "1d", 0, 0, 0.5], ["Au", "2g", 0, 0.5, 0.8645], ["Al", "1b", 0.5, 0.5, 0], ["Al", "2g", 0, 0.5, 0.6205]], "relaxed_in": "r²SCAN", "starting_structure": "a calculated one from the Alexandria database"}, "values": {"filled_shells": {"Au 5d": {"electrons_per_atom": 9.7, "centre_eV": -5.23, "lower_mark_eV": -6.2, "upper_mark_eV": -4.3}, "Al 3p": {"electrons_per_atom": 2.7, "centre_eV": -2.82, "lower_mark_eV": -6.3, "upper_mark_eV": -0.3}}, "states_at_the_fermi_level_per_eV_per_atom": 0.54, "mean_states_per_eV_per_atom_in_ranges_from_the_fermi_level": {"−1.5 to 0 eV": 0.41, "−0.3 to 0 eV": 0.51, "0 to 0.3 eV": 0.49, "0 to 1.5 eV": 0.4}, "shares_at_the_fermi_level_percent": {"Al 3p": 44, "Sr 4d": 26, "Au 5d": 7, "the rest": 22}, "states_at_the_fermi_level_per_eV_per_atom_of_its_element": {"Sr 4d": 0.71, "Au 5d": 0.099, "Al 3p": 0.8}}, "ground_state": {"method": "r²SCAN", "program": "our DFT code", "energy_above_hull_meV_per_atom": 12, "magnetic_order": "none"}, "notes_on_the_results": {"notes": ["Within 1.5 eV of the Fermi level the density of states, per eV and atom and averaged over about 0.1 eV, is highest (0.54) at the Fermi level. Within 1.5 eV of the Fermi level it is lowest (0.30) at the lower end of that range."]}, "run_times": {"this_property": ["Our DFT code, r²SCAN single point with density of states, 2 runs (10 atoms, 256 k-points, 1,575-point k-mesh for the density of states): 32 to 39 s each on 16 vCPUs (AMD EPYC).", "Of these, the runs added for the analysis of the shells (methods run: r²SCAN) used 10 vCPU-minutes.", "Of these, the runs added for the analysis of the Fermi level (methods run: r²SCAN) used 8.5 vCPU-minutes.", "A calculation may also rest on runs that weren't added for it."]}}